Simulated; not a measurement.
{"material": "amorphous Si₆₂Al₃₈ oxynitride with 6% N", "family": "silicate glasses and oxynitrides", "design": {"base": "Si", "second": "Al", "second_percent": 38, "third": null, "third_percent": 0, "fourth": null, "fourth_percent": 0, "nitrogen": 6}, "nominal_atomic_percent": {"Al": 13.78, "N": 3.82, "O": 59.91, "Si": 22.49}, "method": "One cell of this glass, which learned potentials quenched from the melt and DFT then relaxed. One cell's values scatter about the glass's. Springs kept the hot anions from pairing. So fast a quench leaves more disorder than a real glass has, and the composition may really crystallise or unmix. VASP then calculated the cells in r²SCAN+rVV10 at one k-point, without spin. A cell counts as relaxed if no force is over 0.15 eV/Å. A learned potential proposes how the ions follow a strain or a field, and directions in which it slides are pinned. That can leave one cell's modulus a fifth too high. The moduli are Voigt's averages, an upper bound. Neighbours are counted within 1.32 times the cation's usual distance to its three nearest anions, and their means are over the cations. The mean bond length averages each kind of bond's median. The formation energy is from the elements' crystals and molecules, whose runs had their own cutoff and k-meshes, with no correction. The electrons' responses are plain r²SCAN's. The spectrum is of independent electrons on a finer mesh, with the empty bands raised by HSE06's shift. Tauc's line is fitted where α is 30,000 to 200,000 per cm, and no gap is given where it ends well below the cells' lowest transitions. The index is at 633 nm, from ε∞ in a finite field, with that spectrum's dispersion.", "check_against_measurements": {"summary": "Against measurements on dense films and bulk glasses of oxides and oxynitrides, this method's mean error, and its root-mean-square error in a change, were: density 1% low and 5% (45 cases); Young's modulus 18% low and 21% (29 cases); index 1% high and 3% (34 cases); dielectric constant κ 3% low and 37% (76 cases); Tauc gap 13% low and 23% (31 cases, and 1 with no value). Over amorphous materials of all sorts, they were 1% high and 2% for 50 bond lengths, and 1% high and 13% for 53 coordination numbers. No formation energy or thermal conductivity was compared.", "properties": {"density": {"bar": "met", "least_change_taken_as_resolved": "12%"}, "Young's modulus": {"bar": "missed, with an error in a change of 21% (23% among films), against a bar of 11% and 64% for predicting no change", "least_change_taken_as_resolved": "26%"}, "refractive index": {"bar": "missed, with an error in a change of 4.1% among films, against a bar of 3.5% and 19% for predicting no change", "least_change_taken_as_resolved": "7%"}, "dielectric constant κ": {"bar": "missed, with an error in a change of 37% (45% among films), against a bar of 15% and 90% for predicting no change", "least_change_taken_as_resolved": "57%"}, "Tauc gap": {"bar": "missed, with an error in a change of 23%, against a bar of 9% and 39% for predicting no change", "least_change_taken_as_resolved": "26%"}, "mean bond length": {"bar": "missed, with an error in a change of 2.7% among films, against a bar of 2% and 22% for predicting no change", "least_change_taken_as_resolved": "4%"}, "mean coordination number": {"bar": "missed, with an error in a change of 13% (15% among films), against a bar of 10% and 69% for predicting no change", "least_change_taken_as_resolved": "17%"}}}, "atoms_in_the_cell": {"Al": 14, "N": 4, "O": 61, "Si": 23}, "density_g_per_cm3": 2.618, "youngs_modulus_gpa": 108.915, "mean_coordination": 4.135, "mean_bond_length_angstrom": 1.699, "formation_energy_ev_per_atom": -2.879, "static_dielectric_constant": 5.606, "refractive_index": 1.579, "tauc_gap_ev": 6.052, "bulk_modulus_gpa": 72.434, "shear_modulus_gpa": 43.587, "electronic_dielectric_constant": 2.459, "hse06_gap_between_levels_at_gamma_ev": 5.108, "failures": [], "structure_from_the_learned_potential": {"cubic_cell_side_angstrom": 10.929, "positions_angstrom": {"Al": [[10.868, 5.168, 4.984], [5.579, 10.634, 5.022], [1.919, 3.28, 3.368], [2.21, 8.029, 10.173], [9.22, 10.365, 0.93], [8.558, 5.753, 3.865], [2.637, 10.298, 1.783], [2.332, 3.763, 5.962], [4.609, 1.835, 9.967], [8.538, 8.771, 7.672], [9.181, 4.58, 10.216], [0.164, 2.901, 8.663], [7.403, 9.863, 3.279], [10.323, 10.36, 8.782]], "N": [[4.847, 4.962, 8.96], [5.9, 1.962, 2.336], [5.84, 9.286, 3.855], [8.366, 2.14, 6.325]], "O": [[9.205, 6.32, 10.458], [0.352, 5.937, 6.533], [3.648, 7.045, 10.181], [4.182, 0.641, 4.647], [3.263, 3.064, 2.313], [3.11, 0.776, 9.704], [4.76, 2.392, 8.374], [3.933, 4.099, 6.468], [8.547, 2.474, 2.986], [1.459, 3.749, 7.498], [0.21, 9.091, 4.909], [6.362, 0.051, 6.743], [5.99, 5.88, 0.417], [6.485, 3.929, 7.117], [9.949, 6.764, 4.355], [4.665, 9.342, 6.432], [7.29, 1.38, 8.756], [5.302, 0.648, 0.128], [3.291, 9.213, 2.922], [10.67, 4.709, 8.921], [9.426, 8.697, 0.764], [2.586, 9.095, 8.791], [1.19, 2.489, 10.018], [2.242, 2.299, 4.899], [5.317, 4.616, 2.528], [2.132, 6.018, 8.527], [10.758, 1.61, 7.452], [0.665, 10.783, 9.917], [0.618, 7.643, 10.587], [9.44, 2.762, 9.477], [4.979, 3.341, 0.173], [4.972, 10.152, 8.984], [10.239, 0.206, 2.121], [1.678, 0.329, 3.44], [0.228, 9.607, 7.466], [7.48, 10.637, 1.612], [7.363, 6.211, 2.753], [10.559, 3.497, 5.579], [7.61, 1.921, 0.346], [4.119, 7.421, 4.745], [1.999, 0.811, 1.064], [7.398, 4.261, 9.913], [8.199, 4.904, 5.355], [6.51, 3.059, 4.669], [9.661, 3.844, 0.876], [6.843, 8.632, 7.99], [8.85, 8.211, 6.118], [0.302, 2.548, 2.784], [2.028, 10.765, 5.992], [9.537, 8.639, 9.126], [8.799, 10.6, 7.588], [7.13, 0.526, 4.212], [10.417, 0.994, 4.786], [8.864, 9.075, 3.624], [1.666, 4.655, 4.466], [3.091, 9.482, 0.218], [4.267, 7.026, 7.447], [9.918, 4.689, 3.327], [2.198, 8.198, 6.272], [4.936, 7.242, 2.286], [9.153, 0.21, 10.218]], "Si": [[9.927, 7.732, 10.504], [5.919, 4.7, 10.271], [7.747, 0.877, 7.286], [1.58, 1.028, 10.46], [7.071, 2.045, 3.575], [5.951, 6.033, 2.023], [8.399, 1.641, 9.913], [6.524, 0.987, 1.088], [4.56, 8.314, 3.431], [7.451, 3.598, 5.898], [3.759, 7.926, 6.223], [1.133, 9.406, 6.216], [3.748, 6.255, 8.798], [2.617, 0.697, 4.804], [9.707, 8.341, 4.781], [5.712, 9.659, 7.656], [0.099, 0.898, 3.293], [4.969, 3.826, 7.663], [10.088, 2.055, 6.031], [9.754, 3.41, 2.37], [3.49, 10.079, 9.631], [0.864, 5.27, 7.875], [4.805, 3.241, 1.901]]}}, "structure_relaxed_by_dft": {"cubic_cell_side_angstrom": 10.924, "positions_angstrom": {"Al": [[10.869, 5.171, 4.97], [5.58, 10.614, 5.022], [1.92, 3.285, 3.354], [2.216, 8.032, 10.19], [9.207, 10.356, 0.939], [8.554, 5.758, 3.859], [2.641, 10.307, 1.804], [2.321, 3.764, 5.948], [4.617, 1.832, 9.944], [8.536, 8.768, 7.676], [9.184, 4.563, 10.204], [0.171, 2.896, 8.652], [7.403, 9.865, 3.278], [10.317, 10.35, 8.799]], "N": [[4.839, 4.951, 8.956], [5.889, 1.951, 2.333], [5.856, 9.259, 3.863], [8.363, 2.141, 6.312]], "O": [[9.21, 6.302, 10.456], [0.342, 5.939, 6.525], [3.639, 7.03, 10.194], [4.187, 0.635, 4.658], [3.254, 3.059, 2.291], [3.108, 0.787, 9.703], [4.751, 2.381, 8.344], [3.921, 4.109, 6.454], [8.534, 2.478, 2.998], [1.453, 3.746, 7.487], [0.216, 9.096, 4.913], [6.367, 0.05, 6.733], [5.993, 5.872, 0.408], [6.483, 3.931, 7.117], [9.949, 6.764, 4.35], [4.67, 9.336, 6.422], [7.283, 1.388, 8.751], [5.305, 0.644, 0.111], [3.309, 9.227, 2.938], [10.651, 4.703, 8.907], [9.413, 8.686, 0.777], [2.587, 9.088, 8.799], [1.209, 2.516, 10.009], [2.242, 2.302, 4.882], [5.322, 4.603, 2.519], [2.127, 6.008, 8.528], [10.756, 1.616, 7.441], [0.658, 10.806, 9.921], [0.618, 7.65, 10.586], [9.452, 2.746, 9.478], [4.985, 3.328, 0.16], [4.96, 10.166, 8.967], [10.235, 0.207, 2.115], [1.684, 0.32, 3.436], [0.224, 9.599, 7.483], [7.479, 10.635, 1.617], [7.359, 6.213, 2.744], [10.563, 3.5, 5.559], [7.61, 1.925, 0.351], [4.119, 7.407, 4.75], [2.003, 0.82, 1.072], [7.404, 4.248, 9.9], [8.194, 4.893, 5.336], [6.484, 3.052, 4.675], [9.657, 3.829, 0.872], [6.841, 8.632, 7.994], [8.855, 8.211, 6.12], [0.299, 2.544, 2.785], [2.017, 10.777, 6.0], [9.526, 8.634, 9.135], [8.798, 10.597, 7.599], [7.126, 0.521, 4.21], [10.413, 0.991, 4.781], [8.871, 9.086, 3.625], [1.665, 4.656, 4.453], [3.085, 9.492, 0.233], [4.26, 7.019, 7.454], [9.913, 4.691, 3.324], [2.202, 8.206, 6.273], [4.919, 7.226, 2.283], [9.135, 0.194, 10.219]], "Si": [[9.919, 7.722, 10.51], [5.923, 4.692, 10.255], [7.748, 0.882, 7.281], [1.583, 1.052, 10.461], [7.053, 2.041, 3.58], [5.943, 6.025, 2.015], [8.396, 1.637, 9.912], [6.52, 0.983, 1.084], [4.566, 8.3, 3.434], [7.441, 3.592, 5.892], [3.761, 7.92, 6.226], [1.132, 9.41, 6.23], [3.74, 6.244, 8.807], [2.619, 0.699, 4.805], [9.71, 8.342, 4.779], [5.71, 9.661, 7.652], [0.103, 0.895, 3.29], [4.96, 3.825, 7.646], [10.085, 2.061, 6.02], [9.744, 3.405, 2.372], [3.486, 10.085, 9.636], [0.857, 5.271, 7.869], [4.804, 3.228, 1.89]]}}, "run_times": ["melt and quench on the learned potential PET-MAD-S 1.6 (with VASP's single points, to correct its pressure), 6 runs (102 atoms): 4,961 to 6,926 s each on 4 vCPUs (AMD EPYC).", "r²SCAN+rVV10 relaxation in VASP, 6 runs (102 atoms): 308 to 560 s each on 16 vCPUs (AMD EPYC).", "r²SCAN response to a field in VASP, 4 runs (102 atoms): 523 to 1,466 s each on 16 vCPUs (AMD EPYC, Intel Xeon).", "r²SCAN response to a field in VASP (again, by damped steps, as the Born charges had missed their sum rule), 4 runs (102 atoms): 1,417 to 3,147 s each on 16 vCPUs (AMD EPYC).", "r²SCAN+rVV10 force constants in VASP, 4 runs (102 atoms): 395 to 1,579 s each on 16 vCPUs (AMD EPYC, Intel Xeon).", "r²SCAN+rVV10 elastic constants in VASP, 6 runs (102 atoms): 931 to 1,757 s each on 16 vCPUs (AMD EPYC, Intel Xeon).", "HSE06 levels in VASP, 4 runs (102 atoms): 133 to 199 s each on 16 vCPUs (AMD EPYC).", "r²SCAN optical spectrum in VASP, 4 runs (102 atoms): 485 to 870 s each on 16 vCPUs (AMD EPYC)."]}